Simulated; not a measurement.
{"formula": "BiScO3", "space_group": "C2/c", "property": "point defect", "of": {"defect": "Mg on Sc's site", "site": ["Sc", "4c", 0.25, 0.25, 0]}, "method": {"name": "r²SCAN supercell at one k-point, searched from several starting structures in PBEsol, corrected for its size, and set against HSE06's band edges", "program": "VASP 6.6.1, with our DFT code for the band edges and the permittivity, and pydefect 0.10.1 for the correction", "known_error": "Twenty-four acceptors' levels were 0.26 eV from measured ones on average, and mostly too deep; formation energies were 0.5 eV off for Schottky and Frenkel pairs, nearly all in halides, and a like calculation of neutral oxygen vacancies was 0.8 eV off."}, "notes": ["The band edges are HSE06's, by our DFT code, 3.9 eV apart. Aligned by the mean electrostatic potential, HSE06's valence-band top lies 0.48 eV below r²SCAN's, and its conduction-band bottom 0.19 eV above r²SCAN's, whose gap is 3.21 eV with the supercell's settings. These values leave out spin–orbit coupling, which narrows the ground state's gap by 0.28 eV. Unless it is said below, a deep level stays put while those edges move, so its depth changes by that edge's shift.", "Only the nearest neighbours are listed, so longer bonds may be left out.", "The remaining notes are on the crystal's structure and ground state.", "With spin–orbit coupling a gap in r²SCAN is usually too narrow, so it needn't be nearer the real one than the gap without."], "caution": "Some of these results are doubtful; see the notes after them.", "structure": {"cell": {"a": 9.889, "b": 5.834, "c": 10.063, "beta": 108.47}, "sites": [["Bi", "8f", 0.1354, 0.1826, 0.6337], ["Sc", "4c", 0.25, 0.25, 0], ["Sc", "4e", 0, 0.2479, 0.25], ["O", "8f", 0.0809, 0.182, 0.082], ["O", "8f", 0.1474, 0.0317, 0.8344], ["O", "8f", 0.1602, 0.4642, 0.3673]], "relaxed_in": "r²SCAN", "starting_structure": "a calculated one from the Materials Project"}, "values": {"stable_charges": null, "transition_levels": null, "formation_energy_with_fermi_level_at_valence_band_top_eV": null, "formation_energy_with_fermi_level_in_mid_gap_eV": null}, "ground_state": {"method": "r²SCAN", "program": "our DFT code", "energy_above_hull_meV_per_atom": 25, "magnetic_order": "none"}, "notes_on_the_results": {"notes": ["Charges from +3 to −1 were calculated, in a supercell of 60 atoms whose images lie 9.9 Å apart. There, at one mean-value k-point, away from Γ, VASP relaxed 15 defect structures with PBEsol, and then, with r²SCAN, the best at each charge that the defect held. A relaxation stops, often at its first step in the second functional, once it is predicted to gain under 4 meV more in the first or 8 meV in the second, and that gain is counted. One that runs out of steps may have up to 50 meV left. The size correction (after Kumagai and Oba) uses a static permittivity of 22 to 55 by axis. Of two sites it is on the one that is lowest at a charge of −1, by 0.03 eV in PBEsol. Its other charges were started only there, and on another site its levels may differ.", "The defect's levels aren't settled, since at a charge of +3 the whole cell rearranged. Started from the same rearrangement, the perfect supercell gains nothing that matters in PBEsol, so the rearrangement is the defect's own, and reaches too far for this cell.", "The study goes on without counting those runs of the defect, so none of the numbers below is settled. As the Fermi level rises through the gap, the defect's charge goes from 0 to −1. (0/−1) lies 0.63 eV above the valence-band top and 3.26 eV below the conduction-band bottom: its hole traps itself on and around one O (one with 1 Bi, 1 Mg and 1 Sc neighbours), though it is at the point of spreading. That comes from the closed shell's own orbital, counted from the band edge, which avoids the self-interaction that spreads such a carrier. This level moves with that edge, so HSE06's shift is no part of its depth. In our tests a carrier that spreads this far over its neighbours came out 0.2 to 0.3 eV too deep in a cell of the usual size. A missing state could only deepen the acceptor level.", "At a charge of −1, it has 6 O at 2.08 to 2.16 Å, where Sc had 6 O at 2.09 to 2.15 Å. At a charge of 0 the defect has the trapped hole. 28% of its orbital is on one O, with 17% on one Bi and 29% in all on two more O nearby. The first O's bond to Mg, of 2.08 Å, lengthens by 0.03 Å, its bond to Sc, of 2.15 Å, lengthens by 0.12 Å, and its bond to Bi, of 2.17 Å, lengthens by 0.09 Å. The O moves 0.50 Å out of the plane of those three. Of the atoms that hold it, two O close from 4.83 to 4.23 Å.", "Formation energy, not settled: 0.04 eV with the Fermi level in mid-gap (1.36 eV at the valence-band top and −1.90 eV at the conduction-band bottom), under the conditions of growth that favour the defect most, with chemical potentials, counted from the elements at 0 K, of −4.85 eV for Mg and −7.99 eV for Sc, in equilibrium with O₂ gas at 1000 K and 1 bar, solid Bi₂O₃ from the Materials Project and solid MgO from the Materials Project. Where the energy is below zero, the defect would form until it had moved the Fermi level. These energies put the crystal 25 meV per atom above its competing phases of other formulas, which is within the functional's error, so it is taken as level with them, which narrows the chemical potentials' range or fixes them.", "At a charge of 0 the defect can capture an electron from the conduction-band bottom, which frees 3.26 eV. Its luminescence isn't settled, since its levels aren't, so these numbers are only for information. The atoms then move, by 5.4 amu^½ Å in mass-weighted distance, and give 0.78 eV to phonons, so the emission peaks at 2.48 eV. Of that relaxation, 0.31 eV is the correction for the cell's size, mostly for the ions' polarisation beyond it. The motion and its forces are only those within the cell. By the forces that set off that motion, the phonons' mean energy is 53 meV, and so the Huang–Rhys factor is 15. That makes the band 0.48 eV wide at half its height in the cold, and 0.54 eV at 300 K. The two states' parabolas cross 2.0 eV up, which is the classical barrier to capture without light. Any error in HSE06's gap passes into these energies.", "At a charge of +3 at least one starting structure didn't settle, or rearranged the whole cell, and is left out. At a charge of +3, r²SCAN's own state would be stable. It is left out, since this method can't put a further hole's energy on the same footing as the trapped first one's, so the defect may well turn positive.", "These further numbers aren't settled. A state at a charge of +3 isn't counted, since the whole cell rearranged. If it is counted, then by r²SCAN's own states, at +3, +2, +1, 0 and −1, without the trapped one, (+3/−1) lies 0.77 eV above the valence-band top.", "The remaining notes are on the crystal's structure and ground state.", "The crystal's relaxation began in space group Cc with 20 atoms in the primitive cell, and ended within 0.03 Å of the higher symmetry of space group C2/c.", "Without spin–orbit coupling, a wide gap in r²SCAN of an oxide of Bi is typically within about 10% of the measured edge of absorption."]}, "run_times": {"this_property": ["Our DFT code, r²SCAN single point (20 atoms, 32 k-points): 11 s on 4 vCPUs (AMD EPYC).", "Our DFT code, r²SCAN single point (20 atoms, 192 k-points): 18 s on 16 vCPUs (AMD EPYC).", "Our DFT code, HSE06 single point with band energies (20 atoms, 24 k-points, bands at 1 k-point): 76 s on 16 vCPUs (AMD EPYC).", "Our DFT code, r²SCAN single point with band energies (20 atoms, 64 k-points, bands at 4 k-points): 17 s on 4 vCPUs (AMD EPYC).", "Our DFT code, r²SCAN DFPT Γ-point phonons, permittivity and Born charges with their ground state (20 atoms, 32 k-points, further k-points of its own for the field's response): 2.5 min on 4 vCPUs (AMD EPYC 9R45).", "Our DFT code, r²SCAN DFPT Γ-point phonons with their ground state (20 atoms, 147 k-points): 7 s on one H100 GPU.", "pydefect, finite-size charge corrections, 28 runs: 2 to 3 s each on 4 vCPUs, summing to 72 s.", "Its runs, timed or not, include those on the perfect crystal, and any on an element, but not those behind its hull of competing phases."]}}